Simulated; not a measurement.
{"step": "Al(CH3CH(CH2)CH3)Br* → AlBr* + CH3CH(CH2)CH3*", "abbreviations": {"CH3CH(CH2)CH3": "isobutyl, C4H9"}, "face": "D0₂₃-ZrAl₃(110)", "about": "Part of a network of reactions for the thermal atomic layer deposition of ZrAl3 on itself. The slab was cut from the crystal at rev-vdW-DF2's lattice (a = 4.007, c = 17.296 Å), and is 8.6 Å thick, with its lowest 57% of atoms held and Al outermost. In rev-vdW-DF2 it had the lowest surface energy of 26 endings of 5 low-index faces that aren't polar, each in its smallest cell, at chemical potentials midway between those of the film's equilibria with its two neighbouring solids. In rev-vdW-DF2's tests of this slab with Cl, CO and an adatom, a finer k-mesh than the energies' moved an energy of adsorption by up to 0.03 eV (1.9%), a wider cell (where the site was the same) by 0.01 eV (0.7%), and more held layers by 0.05 eV (3.6%), where the percentages are of those energies' mean size. The film is taken to be this form of the crystal, though it may grow in another, or be amorphous.", "method": "Plane-wave PAW DFT in our DFT code. rev-vdW-DF2 made the structures and vibrations, from starts that learned potentials proposed, and r²SCAN+rVV10, optB88-vdW and RPBE are single points on those structures. optB88-vdW is close kin to rev-vdW-DF2, so their agreement shows little, and RPBE has no dispersion, so it binds large fragments too weakly. A star marks what is adsorbed. Each fragment is alone in its cell on a clean face, where a film that grows is crowded and rough. Energies are electronic, with no zero-point energy unless they say so. The slab is Al66Zr18, with its lowest 48 atoms held, in a cell of 1.47 nm² by 27.5 Å, with a dipole correction. Its k-mesh is 2×2 shifted for structures and 3×3 shifted for energies, which are extrapolated from a Gaussian smearing of 0.2 eV. Each energy had a search for lower electronic states. rev-vdW-DF2's also tested for a magnet, and the other methods have spin only where it found one. Wavenumbers are with the slab held still, so by the reduced mass the stretch of a bond to one of its atoms is too low, by up to about half where that atom is much the lighter. Reactants and products are each at their lowest found, and apart, from runs that aren't among those timed here. Atoms count as bonded within 1.22 times the sum of their covalent radii plus 0.1 Å, and hollows of different stacking aren't told apart.", "search": "The learned potential PET-MAD began 18 scans and 40 guesses with the bonds half made, and refined the lowest, which it also tried at 24 other places. Another learned potential climbed from 32 copies of the lowest tops. DFT tried 4 of the lowest paths, and a lower one may exist. Moves between sites and conformers are taken to be faster than the step. One calculator jumped between all these structures, which is the likely cause of any warning on its trajectory's energy.", "known_errors": ["Against 15 barriers of small molecules on Ru, Rh, Ir and NiAl, derived from measurements (three are those of functionals that match molecular beams, one of them RPBE), the mean absolute error was 0.41 eV (46% of the mean size) in rev-vdW-DF2, 0.50 (55%) in r²SCAN+rVV10, 0.35 (39%) in optB88-vdW and 0.16 (18%) in RPBE. On average rev-vdW-DF2 put the 7 from the gas 0.56 eV (77%) too low, the 5 splittings on the surface 0.29 eV (31%) too low and the 3 recombinations 0.28 eV (22%) too high. In rev-vdW-DF2, 29 differences between them of over 0.2 eV (0.87 on average) were 58% off, and 86% had the right sign. So rev-vdW-DF2 missed our pass mark (0.2 eV and 25%, with differences under 50% off and 85% right in sign). RPBE met it. Trends between faces are barely tested. No measured case had a halogen, a precursor or a large ligand, or was on Mo or a silicide.", "In all 26 whole reactions that were checked against tabulated enthalpies (of metal halides, carbonyls and RuO₄), all four methods put the way from the gaseous precursor to the film too far uphill, by a mean 1.6 to 1.9 eV a molecule (47% to 57% of the mean size). Their spread doesn't show this error, and how it's shared among the steps is unknown.", "A random 162 steps were searched again on PET-MAD alone, about three times as hard and from another seed. In rev-vdW-DF2 its top was over 0.1 eV lower (about 14% of a typical barrier) in 24, and that much higher in 11. Only 10 of the lower ones were converged saddles that lead to the products, and those were at most 0.5 eV lower.", "As a test of the program alone, VASP made r²SCAN+rVV10 single points on the same structures for 1099 steps of smaller fragments without spin. Its barriers differed from our DFT code's by a mean 0.004 eV (0.6% of their mean size), and by at most 0.03."], "outcome": "The top is a saddle that was converged on DFT's forces, with a negative curvature along its mode. DFT relaxations from its two sides gave the structures before and after it. Those could stop at 0.05 eV/Å, so either may be a shelf and no true minimum.", "top_above_the_reactants_eV": {"rev-vdW-DF2": 0.47, "r²SCAN+rVV10": 0.44, "optB88-vdW": 0.49, "RPBE": 0.5, "range": "0.06 eV, 13% of their mean size (0.05 eV without RPBE)"}, "reaction_energy_eV": {"rev-vdW-DF2": 0.43, "r²SCAN+rVV10": 0.4, "optB88-vdW": 0.43, "RPBE": 0.3, "range": "0.13 eV, 33% of their mean size (0.03 eV without RPBE)", "signs": "agree"}, "rates": {"about": "By transition-state theory, at kT/h over the highest in free energy of the top and the two sides, with no tunnelling, diffusion or count of equivalent paths. Where two fragments meet, a constant is per site, and is to be multiplied by both coverages. The adsorbate's atoms vibrate harmonically on a rigid slab, with imaginary modes and those under 50 cm⁻¹ raised to that, which understates the entropy of what is loosely bound.", "°C": [200, 300, 400], "forward": {"rev-vdW-DF2_zero_point_change_to_the_top_eV": -0.02, "rev-vdW-DF2_prefactor_over_the_top_at_300_°C_per_s": "1.5e+12", "log10_rate_constant_per_s": {"rev-vdW-DF2": [7.4, 8.2, 8.8], "r²SCAN+rVV10": [7.6, 8.4, 9.0], "optB88-vdW": [7.1, 8.0, 8.7], "RPBE": [7.1, 8.0, 8.6], "range": [0.5, 0.4, 0.4], "range_without_RPBE": [0.5, 0.4, 0.3]}}, "backward": {"rev-vdW-DF2_zero_point_change_to_the_top_eV": 0.0, "rev-vdW-DF2_prefactor_over_the_top_at_300_°C_per_s": "1.2e+12", "log10_rate_constant_per_s": {"rev-vdW-DF2": [11.7, 11.7, 11.8], "r²SCAN+rVV10": [11.6, 11.7, 11.7], "optB88-vdW": [11.5, 11.6, 11.7], "RPBE": [10.0, 10.4, 10.6], "range": [1.7, 1.3, 1.2], "range_without_RPBE": [0.2, 0.1, 0.1]}}}, "in_rev-vdW-DF2": {"apart": {"Al(CH3CH(CH2)CH3)Br*": "Al to 4 Al and 1 Zr; Br to 1 Al", "AlBr*": "Al to 5 Al", "CH3CH(CH2)CH3*": "C to 1 Al"}, "along_the_path": {"before": {"eV_against_the_top_on_the_structures_mesh": -0.42, "parting_Al1–C3_Å": 1.99, "bonded": "Al to 4 Al and 1 Zr; Br to 1 Al"}, "top": {"eV_against_the_top_on_the_structures_mesh": 0.0, "parting_Al1–C3_Å": 2.44, "bonded": "Al to 3 Al and 1 Zr; C to 1 Al"}, "after": {"eV_against_the_top_on_the_structures_mesh": -0.15, "parting_Al1–C3_Å": 3.62, "bonded": "Al to 3 Al and 1 Zr; C to 1 Al"}}, "at_the_top": {"bonds_to_the_slab_Å": {"Al1–Al(s)": [2.64, 2.89, 3.08], "Al1–Zr(s)": [2.72], "C3–Al(s)": [2.14]}, "own_bonds_Å": {"Al1–Br2": 2.32, "Al1–C3": 2.44, "C3–C6": 1.54, "C6–C8": 1.53, "C6–C12": 1.53}, "bader_charge_e": -0.82, "bader_charges_e": {"Al1": 0.77, "Br2": -0.78, "C3": -0.8, "C6": 0.08, "C8": 0.0, "C12": 0.03}, "work_function_eV": {"clean": 4.21, "with_it": 4.18}, "d_band_centre_of_the_bonded_atoms_when_clean_eV": 1.24, "largest_move_of_a_slab_atom_Å": 0.18, "wavenumbers_cm-1": "28i 25 47 53 64 91 114 127 158 173 234 240 283 367 387 414 501 537 797 893 923 939 971 1046 1145 1153 1180 1273 1286 1343 1362 1373 1425 1436 1447 1450 2746 2842 2883 2902 2931 2971 2994 3000 3005", "structure_Å": "Al1 0.00 0.00 1.22; Br2 1.38 -0.13 3.09; C3 -2.17 0.34 2.29; H4 -1.33 0.64 2.95; H5 -2.82 1.24 2.37; C6 -2.88 -0.86 2.95; H7 -3.78 -1.09 2.34; C8 -2.01 -2.12 2.98; H9 -2.57 -2.98 3.39; H10 -1.68 -2.40 1.97; H11 -1.12 -1.96 3.61; C12 -3.37 -0.50 4.36; H13 -4.04 0.37 4.34; H14 -2.52 -0.26 5.01; H15 -3.92 -1.34 4.82; Zr(s) 0.15 0.05 -1.49; Al(s) -0.34 2.59 0.00; Al(s) -2.36 0.53 0.17; Al(s) 0.75 -2.56 -0.31"}}, "run_times": ["a search for a fragment's poses with the learned potential PET-MAD (99 atoms): 786 s on 16 vCPUs (AMD EPYC).", "a search for a step's saddles with the learned potential PET-MAD (99 atoms): 1,007 s on 16 vCPUs (Intel Xeon).", "rev-vdW-DF2 search for a saddle and its ends in our DFT code, with the learned potential PET-MAD choosing the steps, 2 runs (99 atoms): 600 to 893 s each on 16 vCPUs (AMD EPYC, Intel Xeon).", "rev-vdW-DF2 relaxation of a slab in our DFT code (84 atoms): 34 s on 16 vCPUs (Intel Xeon).", "rev-vdW-DF2 single point on a slab in our DFT code, with a search for lower electronic states, 3 runs (84 to 99 atoms): 20 to 343 s each on 16 vCPUs (AMD EPYC).", "r²SCAN+rVV10 single point on a slab in our DFT code, with a search for lower electronic states, 2 runs (84 to 99 atoms): 112 to 264 s each on 16 vCPUs (AMD EPYC).", "optB88-vdW single point on a slab in our DFT code, with a search for lower electronic states, 2 runs (84 to 99 atoms): 54 to 71 s each on 16 vCPUs (AMD EPYC).", "RPBE single point on a slab in our DFT code, with a search for lower electronic states, 2 runs (84 to 99 atoms): 30 to 81 s each on 16 vCPUs (AMD EPYC, Intel Xeon).", "searches for saddles and their ends with a learned potential, and not DFT (99 atoms): 19 s on one shared H100.", "rev-vdW-DF2 force constants of an adsorbate by finite differences in our DFT code, 3 runs (99 atoms): 613 to 704 s each on 16 vCPUs (AMD EPYC, Intel Xeon)."]}